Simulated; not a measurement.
{"formula": "Y3ZnGa", "space_group": "Cmcm", "property": "magnetic ground state among collinear orders", "method": {"name": "r²SCAN", "program": "dft", "known_error": "On metals with no moment on V to Ni or in an f shell in our tests, it told rightly whether a magnet has a net moment or is an antiferromagnet in 4 of 7, gave moments to 7 of 18 that have no magnetic order, and made weak magnets' moments several times too large. Its competing phases and elements may have used any of our builds. Put on one zero, their energies agreed within 0.13 meV per atom in nine of ten, but about one magnetic run in fifty ended in another state."}, "notes": ["The moments are spins alone, and a site's is that within a sphere whose radius is about 0.4 of its atom's shortest bond.", "A label such as Y1 counts that element's sites, in the structure's order."], "caution": "Some of these results are doubtful; see the notes after them.", "values": {"magnetic_order": "antiferromagnetic", "kind_of_order_is_decided_in_this_method": true, "net_moment_μB_per_formula_unit": 0.0, "site_moments_μB": {"Y1": [0.29, -0.29], "Y2": [0.03, -0.03]}, "list_of_orders": [{"order": "the ground state's order (spins opposed in half of the Y1–Y1 pairs at 5.02 Å)", "energy_meV_per_magnetic_atom": -17.8}, {"order": "no moments", "energy_meV_per_magnetic_atom": 0}]}, "structure": {"cell": {"a": 5.04, "b": 19.464, "c": 5.079}, "sites": [["Y", "4c", 0, 0.0672, 0.25], ["Y", "4c", 0, 0.2497, 0.25], ["Y", "4c", 0, 0.432, 0.25], ["Zn", "4c", 0, 0.8429, 0.25], ["Ga", "4c", 0, 0.6598, 0.25]], "relaxed_in": "r²SCAN", "starting_structure": "a calculated one from the Alexandria database"}, "ground_state": {"method": "r²SCAN", "program": "dft", "energy_above_hull_meV_per_atom": 54}, "notes_on_the_results": {"notes": ["By their coarse meshes of k-points, the list's energies can be several meV off.", "Spins are parallel out to 3.65 Å, and opposed in all of the Y1–Y1 pairs at 5.04 Å and in none at 5.08 Å. Only some starts reach its moments, and DFT often gives such a metal moments that the real one lacks, so this one's may not be real.", "This is the lowest state found from nine collinear starts. The list's distances and energies, per magnetic atom, are from rougher runs with fewer k-points, on the structure relaxed from parallel spins. With the two compared states relaxed and with the full k-points, this state lies 35 meV per magnetic atom below the state without moments. The atoms that count as magnetic here are 1/3 of the Y."]}}